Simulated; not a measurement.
{"formula": "PdH", "space_group": "Fm-3m", "property": "the elastic constants, and the bulk, shear and Young's moduli", "method": {"name": "small strains, starting from the crystal as relaxed in revTPSS", "program": "VASP 6.6.1", "run_in": "revTPSS", "as_run": ["VASP strained the relaxed crystal, in revTPSS."], "in_general": "The cell is strained slightly along each independent direction, its atoms are relaxed, and the elastic constants are read from the stresses, in the ground state's own method and magnetic order. The moduli are Hill's means for a dense polycrystal at 0 K. They say how a perfect crystal gives at first, and nothing of when it yields or breaks. Our DFT code, VASP or ABINIT gives the forces and stresses, and our own scripts fit the constants to them. Outside our DFT code they also relax the atoms, and they correct VASP's stress for its cutoff."}, "notes": ["VASP strained the relaxed crystal, in revTPSS."], "structure": {"cell": {"a": 4.081}, "sites": [["Pd", "4a", 0, 0, 0], ["H", "4b", 0.5, 0.5, 0.5]], "relaxed_in": "revTPSS", "starting_structure": "a measured one from the Crystallography Open Database"}, "values": {"bulk_modulus_in_GPa": 201, "shear_modulus_in_GPa": 52, "Young's_modulus_in_GPa": 143}, "notes_on_the_results": {"notes": ["Elastic constants in GPa (atoms relaxed under strains of about 2%): C₁₁ = 247, C₁₂ = 178, C₄₄ = 67.5.", "A polycrystal, by Hill's mean: bulk modulus 201 GPa, shear modulus 51.6 GPa, Young's modulus 143 GPa, Poisson's ratio 0.38."]}, "run_times": {"this_calculation": ["The learned potential PET-OMat, finite-difference Hessian to precondition DFT's relaxation, 2 runs (2 atoms): 1 s each on 4 vCPUs (AMD EPYC).", "VASP, revTPSS relaxation in a fixed cell for the elastic constants, 2 runs (2 atoms, 28×28×28 k-mesh, 1 step): 5.0 to 5.1 min each on 16 vCPUs (AMD EPYC).", "Together these used 2.7 vCPU-hours."]}}